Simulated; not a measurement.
{"formula": "ScF3", "space_group": "Pm-3m", "property": "electronic permittivity and Born charges", "method": {"name": "HSE06 perturbation theory, with the ions held, on the structure from r²SCAN", "program": "dft", "known_error": "In our tests of HSE06 on 19 crystals without moments, the electronic permittivity was typically 2% from the measured one, and at worst 35% too low."}, "notes": ["The indices and the reflectance, at normal incidence, hold well below the gap and above the vibrations, and the polarisability is by Clausius and Mossotti's relation.", "Tensors have x along a and y in the plane of a and b, and a Born tensor is that of the atom at its site's listed position, with a row for each direction of the field.", "The structure's stability wasn't tested in HSE06.", "The remaining notes are on the crystal's structure and ground state.", "The gap of a halide in r²SCAN is typically 25 to 35% too narrow, by our tests."], "values": {"electronic_permittivity": 2.01, "refractive_index": 1.42, "principal_refractive_indices": [1.419, 1.419, 1.419], "birefringence": 0.0, "reflectance_below_the_gap": 0.03, "electronic_polarisability_Å3_per_formula_unit": 3.95, "electronic_permittivity_tensor": [[2.01, 0, 0], [0, 2.01, 0], [0, 0, 2.01]], "born_charges_e": [{"site": "Sc", "mean": 3.81}, {"site": "F", "mean": -1.27, "tensor": [[-2.48, 0, 0], [0, -0.66, 0], [0, 0, -0.66]]}]}, "measured": ["The measured refractive index is 1.4, for light of 589 nm, by refractometry, on a single crystal (Karimov et al., Crystals, 2019).", "An index that is measured with visible or near-infrared light lies above its long-wavelength limit, and the more so the nearer the light is to the gap.", "Measured: refractive index 1.401 (at 589 nm).", "Measured: refractive index 1.401 (at 589 nm, only one index listed)."], "structure": {"cell": {"a": 4.03}, "sites": [["Sc", "1a", 0, 0, 0], ["F", "3d", 0.5, 0, 0]], "relaxed_in": "r²SCAN", "starting_structure": "a calculated one from the Materials Project"}, "ground_state": {"method": "r²SCAN", "program": "dft", "energy_above_hull_meV_per_atom": 0, "magnetic_order": "none"}, "notes_on_the_results": {"notes": ["The remaining notes are on the crystal's structure and ground state.", "The crystal's relaxation began in space group R32 with 4 atoms in the primitive cell, and ended within 0.03 Å of the higher symmetry of space group Pm-3m."]}, "run_times": {"this_property": ["HSE06 single point (4 atoms, 54 k-points): 5 s on 16 vCPUs (AMD EPYC).", "HSE06 DFPT permittivity and Born charges with their ground state (4 atoms, 54 k-points, further k-points of its own for the field's response): 10 s on 16 vCPUs (AMD EPYC).", "Together these used 4.0 vCPU-minutes."]}}